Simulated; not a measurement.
{"formula": "ZrNBr", "space_group": "R-3m", "property": "point defect", "of": {"defect": "Al on Zr's site"}, "method": {"name": "HSE06 supercell at one k-point, with the atoms held where r²SCAN+rVV10 left them after a search in PBEsol, and corrected for its size", "program": "VASP 6.6.1, with our DFT code for the band gap and the permittivities, and pydefect 0.10.1 for the correction"}, "notes": ["Charges from +3 to −1 were calculated, in a supercell of 48 atoms whose images lie 9.6 Å apart. There, at one mean-value k-point, away from Γ, VASP relaxed 16 defect structures with PBEsol, and then, with r²SCAN+rVV10, the best at each charge that the defect held. A relaxation stops, often at its first step in the second functional, once it is predicted to gain under 4 meV more in the first or 8 meV in the second, and that gain is counted. One that runs out of steps may have up to 50 meV left. The size correction (after Kumagai and Oba) uses a static permittivity of 5.9 to 14.4 by axis.", "Only the nearest neighbours are listed, so longer bonds may be left out.", "The remaining notes are on the crystal's structure and ground state.", "The gap in r²SCAN+rVV10 is typically 20 to 30% too narrow, by our tests."], "caution": "Some of these results are doubtful; see the notes after them.", "values": {"host_band_gap_eV": 2.37, "stable_charges": null, "transition_levels": [{"charges": "+2/-1", "above_valence_band_eV": null, "below_conduction_band_eV": null}]}, "structure": {"cell": {"a": 3.641, "c": 29.342}, "sites": [["Zr", "6c", 0, 0, 0.1224], ["N", "6c", 0, 0, 0.1961], ["Br", "6c", 0, 0, 0.3884]], "relaxed_in": "r²SCAN+rVV10", "starting_structure": "a calculated one from the Materials Project"}, "ground_state": {"method": "r²SCAN+rVV10", "program": "our DFT code", "energy_above_hull_meV_per_atom": 0, "magnetic_order": "none"}, "notes_on_the_results": {"notes": ["VASP then ran HSE06 on four of the defect's structures and on the perfect cell, with the atoms held. Those are the states that were stable in r²SCAN or might become so, and the hybrid hasn't tested any other charge. The valence-band top is the perfect cell's highest level, moved by r²SCAN's step from its k-point to the true top, and the gap of 2.4 eV is HSE06's by our DFT code.", "The study in r²SCAN has these doubts. The closed shell at a charge of +1 came out unstable beside a stable open one, from whose structure it wasn't started. So a lower form or spin of it may have been missed, and its energy and levels aren't settled. The hybrid ran only on its structures, so a level beside a charge of +1 isn't settled here either.", "As the Fermi level rises through the gap, the defect's charge seems to go from +2 to −1. (+2/−1) isn't settled, and came out 0.49 eV above the valence-band top and 1.87 eV below the conduction-band bottom. It takes more than one electron at once (negative U), and there the charge +1 lies 0.21 eV higher and 0 lies 0.37 eV higher by a hydrogen-like estimate.", "Counting from the valence-band top, the study from r²SCAN+rVV10's energies, in the same gap, has (+2/−1) at 0.39 eV. Not all of that study's levels are settled.", "At a charge of −1, it has 4 N at 1.95 Å, where Zr had 4 N at 2.15 Å and 3 Br at 2.89 Å (of which 3 Br are now 3.24 Å away), and lies 0.4 Å off the site. At a charge of +2, with one unpaired electron and 57% of the atoms' spin on one N, it has 4 N at 1.95 to 2.52 Å and 3 Br at 2.49 to 2.73 Å, where Zr had 4 N at 2.15 Å and 3 Br at 2.89 Å, and lies 0.5 Å off the site, and one N atom has moved 1.1 Å towards the defect's site, and two N have formed a bond of 1.40 Å.", "At a charge of +3, HSE06 leaves a force of 1.2 eV/Å, net of any in the perfect cell, on an atom of a localised state that misses being stable by 0.03 eV, so that state might gain up to some tenths of an eV by relaxing."], "on_the_method": {"known_error": "Only two deep acceptors' levels were checked, which were 0.06 and 0.13 eV deeper than measured."}}, "run_times": {"this_property": ["Our DFT code, r²SCAN single point, 2 runs (6 atoms): 6 s (100 k-points) and 9 s (432 k-points) on 4 vCPUs (AMD EPYC).", "Our DFT code, r²SCAN single point with band energies, 2 runs (6 atoms, 100 k-points): 7 s (bands at 33 k-points) and 8 s (bands at 81 k-points) on 4 vCPUs (AMD EPYC).", "Our DFT code, HSE06 single point with band energies (6 atoms, 100 k-points, bands at 1 k-point): 21 s on 16 vCPUs (AMD EPYC).", "Our DFT code, r²SCAN single point with band energies (6 atoms, 169 k-points, bands at 4 k-points): 6 s on 4 vCPUs (AMD EPYC).", "Our DFT code, r²SCAN DFPT Γ-point phonons, permittivity and Born charges with their ground state (6 atoms, 169 k-points, further k-points of its own for the field's response): 14 s on 16 vCPUs (AMD EPYC).", "pydefect, finite-size charge corrections, 23 runs: 2 to 3 s each on 4 vCPUs (AMD EPYC), summing to 47 s.", "Its runs, timed or not, include those on the perfect crystal, and the semilocal search for the defect's structures."]}}